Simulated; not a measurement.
{"formula": "Rb2AgInF6", "space_group": "Fm-3m", "property": "orbital make-up of the electronic states", "method": {"name": "r²SCAN, with Löwdin's projections of the states", "program": "our DFT code", "known_error": "In our tests on 61 crystals, our DFT code and VASP agreed within 0.05 eV on a centre and 1 point on a share nine times in ten, but another choice of orbitals often changes a share by 10 to 60% of itself, and typically moves a centre by 0.1 eV, or by 0.3 for an early metal's d and 0.7 for a metal's p."}, "notes": ["Our DFT code projects the states on free atoms' orbitals, made orthogonal by Löwdin's method, and our own script averages over energy, so counts and shares are approximate.", "A shell's centre is the mean energy of the middle 80% of its filled states, over all its element's atoms, and its marks are the means around their 10% and 90% points. Its count includes its share of the bonds, so a formally empty shell has one too.", "What a shell has below the lowest energy that is counted, as in the 2s bands of N, O and F, is left out, so its count can be short.", "Energies are from the valence-band top, and states are counted down to −12 eV, or −17 for Rb 4p and In 5s. A shell may have gaps between its marks, so its centre is a mean and needn't be a level. Weight in a distant band can pull a mark far out, and the centre too.", "The shares of the highest filled and the lowest empty state are means over any states that are degenerate with them. Those within 0.3 eV can differ, since a flatter band nearby can outweigh that state.", "These states are calculated without spin–orbit coupling, which would split In 5p and Rb 4p.", "The remaining notes are on the crystal's structure and ground state.", "r²SCAN puts Cu's and Ag's filled d levels too high, so such a compound's gap is typically 1 to 2 eV too narrow, and can close."], "caution": "Some of these results are doubtful; see the notes after them.", "values": {"filled_shells": {"Rb 4p": {"electrons_per_atom": 6.0, "centre_eV": -9.85, "lower_mark_eV": -9.9, "upper_mark_eV": -9.8}, "Ag 4d": {"electrons_per_atom": 9.9, "centre_eV": -0.87, "lower_mark_eV": -2.7, "upper_mark_eV": -0.2}, "In 5s": {"electrons_per_atom": 0.4, "centre_eV": -6.65, "lower_mark_eV": -6.8, "upper_mark_eV": -4.3}, "In 5p": {"electrons_per_atom": 0.5, "centre_eV": -4.98, "lower_mark_eV": -7.6, "upper_mark_eV": -3.3}, "F 2p": {"electrons_per_atom": 5.7, "centre_eV": -3.86, "lower_mark_eV": -5.4, "upper_mark_eV": -3.1}}, "shares_within_0.3_eV_of_the_valence_band_top_percent": {"Ag 4d": 80, "F 2p": 18, "the rest": 2}, "shares_within_0.3_eV_of_the_conduction_band_bottom_percent": {"In 5s": 17, "F 2p": 3, "the rest": 79}, "shares_of_the_highest_filled_state_percent": {"Ag 4d": 76, "F 2p": 23, "the rest": 2}, "shares_of_the_lowest_empty_state_percent": {"In 5s": 17, "F 2p": 2, "the rest": 82}}, "structure": {"cell": {"a": 8.918}, "sites": [["Rb", "8c", 0.25, 0.25, 0.25], ["Ag", "4a", 0, 0, 0], ["In", "4b", 0.5, 0.5, 0.5], ["F", "24e", 0.2675, 0, 0]], "relaxed_in": "r²SCAN", "starting_structure": "a calculated one from the Materials Project"}, "ground_state": {"method": "r²SCAN", "program": "our DFT code", "energy_above_hull_meV_per_atom": 0, "magnetic_order": "none"}, "notes_on_the_results": {"notes": ["The highest energy at which Rb 4p holds most of the states is −9.70 eV, and the next band begins 2.75 eV above that.", "The rest of the states lies in shells that aren't named, such as most elements' outer s, or in no orbital, as between the atoms. At the conduction-band bottom it is so large that the named shells are a poor description. Most metals' empty p shells aren't projected on, so their neighbours' counts and shares take in part of that weight."]}, "run_times": {"this_property": ["Our DFT code, r²SCAN single point with density of states (10 atoms, 5×5×5 k-mesh, 11×11×11 k-mesh for the density of states): 10 s on 16 vCPUs (Intel Xeon)."]}}